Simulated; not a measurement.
{"formula": "RbPCl4", "space_group": "C2/m", "property": "relaxed structure and formation energy", "method": {"name": "r²SCAN+rVV10", "program": "dft", "known_error": "On layered crystals in our tests, it missed measured formation enthalpies by 0.08 eV per atom and volumes by 1.9% on average. Its competing phases and elements may have used any of our builds. Put on one zero, their energies agreed within 0.13 meV per atom in nine of ten, but about one magnetic run in fifty ended in another state."}, "notes": ["The hull is built from a list of measured and predicted phases of these elements, in the same method. Most of those were relaxed by a learned potential and then loosely by DFT, which in a few left the potential's cell as it was.", "A label such as Cl1 counts that element's sites, in the structure's order.", "The formation energy is relative to bcc Rb, black P (measured enthalpies usually start from red P or else from white P, which lies higher) and Cl₂ molecules.", "Our list of phases has no other structure of this formula, so none was compared.", "The gap of a halide in r²SCAN+rVV10 is typically 25 to 35% too narrow, by our tests."], "caution": "Some of these results are doubtful; see the notes after them.", "values": {"formation_energy_eV_per_atom": -1.284, "energy_above_hull_meV_per_atom": 60, "cohesive_energy_eV_per_atom": 2.89, "band_gap_eV": 3.54, "gap_is_direct": true, "least_direct_gap_eV": 3.54, "density_g_per_cm3": 2.25, "volume_Å3_per_atom": 31.73, "magnetic_order": "none", "dimensions_of_bonding": 2, "is_polar": false, "nearest_neighbours_Å": {"P–Cl": 2.05, "Rb–Cl": 3.17}, "neighbours": {"Rb": "9 Cl (5 at 3.17 to 3.34 and 4 at 3.80 to 3.89 Å) and 1 P at 3.42 Å [1 more Cl at 4.27 Å]", "P": "3 Cl (1 at 2.05 and 2 at 2.09 Å) and 1 Rb at 3.42 Å", "Cl1": "4 Rb (2 at 3.17 and 2 at 3.32 Å)", "Cl2": "1 P at 2.05 Å and 3 Rb (1 at 3.34 and 2 at 3.89 Å)", "Cl3": "1 P at 2.09 Å and 1 Rb at 3.80 Å"}, "lowest_mixture_of_other_formulas": [{"formula": "PCl3", "space_group": "P2_12_12_1", "share_of_atoms": 0.667, "formation_energy_eV_per_atom": -0.875, "structure_is_by_analogy": true}, {"formula": "RbCl", "space_group": "Pm-3m", "share_of_atoms": 0.333, "formation_energy_eV_per_atom": -2.282, "structure_is_from": "the Materials Project"}], "energy_above_that_mixture_meV_per_atom": 60}, "structure": {"cell": {"a": 9.262, "b": 7.544, "c": 11.55, "beta": 109.33}, "sites": [["Rb", "4i", 0.1817, 0, 0.8848], ["P", "4i", 0.4635, 0, 0.7546], ["Cl", "4g", 0, 0.2636, 0], ["Cl", "4i", 0.3016, 0, 0.1909], ["Cl", "8j", 0.0798, 0.2874, 0.3683]], "relaxed_in": "r²SCAN+rVV10", "before_relaxation": {"source": "a calculated one from the Alexandria database", "space_group": "C2/m", "cell": {"a": 9.251, "b": 8.619, "c": 13.12, "beta": 105.29}, "sites": [["Rb", "4i", 0.2222, 0, 0.9443], ["P", "4i", 0.4463, 0, 0.7358], ["Cl", "4g", 0, 0.2575, 0], ["Cl", "4i", 0.322, 0, 0.2262], ["Cl", "8j", 0.1, 0.3153, 0.3686]]}}, "notes_on_the_results": {"notes": ["DFT reaches this structure both by itself and after a learned potential has taken the relaxation's first steps. No distortion of lower symmetry was looked for, except any that an order of spins or orbitals brings, so the crystal may be unstable against one.", "The crystal's relaxation moved far from the starting structure.", "The strongest bonds, judged by their lengths, form layers, and the shortest contact between those is Cl–Cl at 3.63 Å.", "The RbCl in the mixture lies 5 meV per atom below its usual form, which is in space group Fm-3m (COD 9009736).", "No moments survive from a start with parallel spins.", "The band gap is direct, at Γ. The valence bands are as high at the zone-boundary point k = (0, 0, 0.5), to within 0.01 eV. The conduction bands are as low at the zone-boundary point k = (1, 0, 0), to within 0.01 eV. Here k is in the reciprocal axes of the conventional cell."]}, "run_times": {"relaxation_and_ground_state": ["The learned potential PET-MAD, first guess at the structure, which DFT may not use (12 atoms): 12 s on 4 vCPUs (AMD EPYC).", "r²SCAN+rVV10 single point, 2 runs (12 atoms, 24 k-points, spin-polarised): 19 to 22 s each on 4 vCPUs (Intel Xeon).", "r²SCAN+rVV10 relaxation, 4 runs (12 atoms): from 9 s (24 k-points, 9 steps) to 16 s (16 k-points, 9 steps) on 16 vCPUs (Intel Xeon), summing to 47 s.", "r²SCAN+rVV10 single point with band energies, 2 runs (12 atoms, 30 k-points): 10 s (bands at 78 k-points) and 13 s (bands at 35 k-points) on 16 vCPUs (Intel Xeon).", "Together these used 22 vCPU-minutes."]}}